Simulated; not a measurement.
{"formula": "Nb3Fe3N", "space_group": "Fd-3m", "property": "Raman spectrum", "method": {"name": "harmonic modes at Γ, from force constants by displacements in r²SCAN", "program": "The DFT code, with our own scripts for the modes and their symmetries", "known_error": "In our tests on 8 metals, half of 23 measured Raman lines were met within 2.1%, but three were 13 to 15% off."}, "notes": ["The lines' areas aren't calculated.", "Scattering by magnons is left out.", "The k-points can move a metal's low modes far: in our tests a denser mesh raised one by half in one metal, and made a large imaginary one real in another.", "The remaining notes are on the crystal's structure and ground state.", "r²SCAN can give a metal moments that are too large, or that the real one lacks, and can choose the wrong order."], "caution": "Some of these results are doubtful; see the notes after them.", "values": {"lines_allowed_by_symmetry": 9, "strongest_line_cm-1": null, "strongest_line_percent_of_area": null, "strongest_line_efficiency_1e-9_per_cm_per_sr": null, "total_efficiency_1e-9_per_cm_per_sr": null, "lines": [{"frequency_cm-1": 137, "symmetry": "Eg", "kinetic_energy_and_motion": "Nb 97%"}, {"frequency_cm-1": 147, "symmetry": "T2g", "kinetic_energy_and_motion": "Nb 98%"}, {"frequency_cm-1": 172, "symmetry": "T2g", "kinetic_energy_and_motion": "Fe 53%, Nb 47%"}, {"frequency_cm-1": 189, "symmetry": "A1g", "kinetic_energy_and_motion": "Nb 100%"}, {"frequency_cm-1": 225, "symmetry": "T2g", "kinetic_energy_and_motion": "Fe 51%, Nb 49%"}, {"frequency_cm-1": 231, "symmetry": "Eg", "kinetic_energy_and_motion": "Fe 97%"}, {"frequency_cm-1": 253, "symmetry": "T2g", "kinetic_energy_and_motion": "Fe 92%"}, {"frequency_cm-1": 276, "symmetry": "A1g", "kinetic_energy_and_motion": "Fe 100%"}, {"frequency_cm-1": 277, "symmetry": "T2g", "kinetic_energy_and_motion": "Nb 97%"}], "optical_modes_by_where_symmetry_allows_them": {"Raman": "2A1g + 2Eg + 5T2g", "infrared": "8T1u", "neither Raman nor infrared": "4A2u + 4Eu + 3T1g + 5T2u"}}, "structure": {"origin_choice": 2, "cell": {"a": 11.442}, "sites": [["Nb", "48f", 0.4348, 0.125, 0.125], ["Fe", "16c", 0, 0, 0], ["Fe", "32e", 0.2048, 0.2048, 0.2048], ["N", "16d", 0.5, 0.5, 0.5]], "relaxed_in": "r²SCAN", "starting_structure": "a calculated one from the Materials Project"}, "ground_state": {"method": "r²SCAN", "program": "dft", "energy_above_hull_meV_per_atom": 0, "magnetic_order": "ferromagnetic"}, "notes_on_the_results": {"notes": ["In r²SCAN the crystal has no gap, so any laser would be in resonance.", "A separate calculation of its harmonic spectrum, by frozen waves, found no imaginary mode at its own wavevectors."]}, "run_times": {"this_property": ["r²SCAN finite-difference Γ-point phonons with their ground state (28 atoms, 6×6×6 k-mesh, spin-polarised): 14 min on 16 vCPUs (AMD EPYC)."]}}